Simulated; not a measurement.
{"formula": "NaAgFeCl4", "space_group": "I2_12_12_1", "property": "band gap", "method": {"name": "HSE06, without phonons or spin–orbit coupling", "program": "dft", "known_error": "In our tests on 44 magnetic insulators of 3d metals, HSE06 missed the measured gap, mostly an edge of absorption, by 0.7 eV on average, and was usually too wide."}, "notes": ["Whether the gap is direct is judged in the zone of the magnetic cell, which is twice as large as the crystal's primitive cell and folds its bands.", "Excitations within a partly filled d shell can absorb light far below this gap.", "The remaining notes are on the crystal's structure and ground state.", "r²SCAN+U can choose the wrong magnetic order, or give one to a crystal that really has none.", "With a U, an order of the d orbitals can distort a crystal far more than it really does."], "structure": {"cell": {"a": 7.797, "b": 7.882, "c": 10.774}, "sites": [["Na", "4a", 0.0016, 0, 0.25], ["Ag", "4b", 0.25, 0.2481, 0], ["Fe", "4c", 0, 0.25, 0.6266], ["Cl", "8d", 0.0013, 0.4987, 0.5079], ["Cl", "8d", 0.2497, 0.2518, 0.2529]], "relaxed_in": "r²SCAN+U (U = 2.5 eV on Fe)", "starting_structure": "a calculated one from the Alexandria database"}, "values": {"band_gap_eV": 3.52, "gap_type": "direct", "least_direct_gap_eV": 3.52, "sizes_of_the_largest_moments_within_atomic_spheres_μB": {"Fe": 3.53}}, "ground_state": {"method": "r²SCAN+U", "program": "dft", "energy_above_hull_meV_per_atom": 34, "band_gap_eV": 2.69, "magnetic_order": "antiferromagnetic"}, "notes_on_the_results": {"notes": ["The remaining notes are on the crystal's structure and ground state.", "The crystal's structure is within 0.1 Å of space group Imma.", "The crystal's relaxation began in space group Imma with 14 atoms in the primitive cell, and didn't keep that symmetry."]}, "run_times": {"this_property": ["HSE06 single point with band energies (28 atoms, 18 k-points, bands at 6 k-points, spin-polarised): 3.4 min on 32 vCPUs (Intel Xeon)."]}}